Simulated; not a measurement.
{"formula": "Ta4N5", "space_group": "I4/m", "property": "dilute substitutional solute", "of": {"solute": "Al"}, "method": {"name": "r²SCAN supercell, relaxed in a fixed cell and corrected for its strain", "program": "dft", "known_error": "In pure non-magnetic metals, plain r²SCAN missed 22 measured heats of solution by 0.13 eV on average and up to 0.5, 32 changes of volume by 0.6 Å³ and up to 3.8, with transition metals' the worst, and 18 bindings with a vacancy by 0.07 eV and up to 0.2, and all three heats at saturation were 0.3 to 0.7 eV too high; no compound was checked."}, "notes": ["One atom of Al took the place of one of Ta or N in a supercell of 72 atoms that repeats every 9.7 Å, and the atoms were relaxed in the fixed cell. Each of three unlike sites was calculated.", "An element's sites are numbered in the order in which the structure lists them.", "The values leave out spin–orbit coupling."], "structure": {"cell": {"a": 6.862, "c": 4.267}, "sites": [["Ta", "8h", 0.1055, 0.2832, 0], ["N", "2a", 0, 0, 0], ["N", "8h", 0.1915, 0.5916, 0]], "relaxed_in": "r²SCAN", "starting_structure": "a calculated one from the Materials Project"}, "values": {"replaces": "Ta", "heat_of_solution_from_its_element_eV": -1.28, "chemical_potential_of_the_replaced_atom_for_that_heat_from_its_element_eV": -1.7, "heat_of_solution_at_saturation_eV": 0.97, "change_of_volume_Å3_per_solute_atom": -3.2}, "ground_state": {"method": "r²SCAN", "program": "dft", "energy_above_hull_meV_per_atom": 52, "magnetic_order": "none"}, "notes_on_the_results": {"notes": ["Its heat of solution on Ta is −1.28 eV, counted from fcc Al (space group Fm-3m), so dissolving it gives off heat. By these energies the host lies above a mixture of other phases, and so can't grow in equilibrium. The conditions that those would set stand in for its growth, with a chemical potential, counted from the element at 0 K, of −1.70 eV for Ta. Those conditions are richer in its gas than 1 bar at 1000 K, so that limit isn't kept here. The heat would be 2.05 eV on N2 and 3.92 eV on N1. At saturation the heat on Ta is 0.97 eV, with chemical potentials, counted from the elements at 0 K, of −2.24 eV for Al and −1.70 eV for Ta, in equilibrium with solid TaN from the Materials Project, solid Ta₃N₅ from the Materials Project and solid AlN from the Materials Project. The higher the heat at saturation, the less dissolves. The host lies 52 meV per atom above its competing phases of other formulas, and is taken as level with them for the chemical potentials, which is a convention: setting them by the host and some of those phases could move a heat by many times that much.", "With the Al on Ta, relaxing moves the nearest atoms: 6 N by 0.10 Å inwards on average. The Al ends 0.10 Å off the site, and as nearest neighbours has 6 N at 2.03 to 2.07 Å. By the cell's stress and the host's bulk modulus, each atom of Al would shrink the crystal by 3.2 Å³, or 29% of a mean atom's volume. This state has no moments, and no run started with one on the solute.", "On N2 the Al would change the volume by +1.2 Å³, ends 2.17 Å off the site, and has 5 N at 2.05 to 2.15 Å. On N1 it would change the volume by +1.2 Å³, ends 2.01 Å off the site, and has 5 N at 2.08 to 2.11 Å.", "No site between the atoms was calculated. Each cell was relaxed again after the Al had been pushed 0.3 Å off its place, so that no symmetry could hold it. That lowered the cell's energy by 3.42 eV for the lone Al on N1, and the results above are for that form. A lower form may still have been missed. Zero-point motion and the entropy of vibrations are left out."]}, "run_times": {"this_property": ["Choice of a supercell: 4 s on 16 vCPUs (AMD EPYC).", "r²SCAN single point (9 atoms, 1,600 k-points): 30 s on 16 vCPUs (AMD EPYC).", "r²SCAN single point, 10 runs: from 19 s (9 atoms, 1,600 k-points) to 4.4 min (72 atoms, 200 k-points) on 16 vCPUs (AMD EPYC), summing to 17 min.", "r²SCAN relaxation in a fixed cell, 10 runs (72 atoms, 3×3×3 k-mesh): from 20 s (5 steps) to 3.4 min (17 steps) on 16 vCPUs (AMD EPYC), summing to 14 min.", "Together these used 8.5 vCPU-hours.", "Its runs, timed or not, include those on the perfect crystal, but not any shared ones behind its elements' energies and its competing phases."]}}